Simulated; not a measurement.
{"step": "SiClF3* → SiF3* + Cl*", "face": "C54-TiSi₂(131)", "about": "Part of a network of reactions for the thermal atomic layer deposition of TiSi2 on itself. The slab was cut from the crystal at rev-vdW-DF2's lattice (a = 4.805, b = 8.267, c = 8.541 Å), and is 7.5 Å thick, with its lowest 50% of atoms held and Si and Ti outermost. In rev-vdW-DF2 its surface energy is 10% above that of the lowest face that was tried, (111), at chemical potentials midway between those of the film's equilibria with its two neighbouring solids. In rev-vdW-DF2's tests of this slab with Cl, CO and an adatom, a finer k-mesh than the energies' moved an energy of adsorption by up to 0.01 eV (0.8%), a wider cell (where the site was the same) by 0.008 eV (0.5%), and more held layers by 0.01 eV (0.7%), where the percentages are of those energies' mean size. By rev-vdW-DF2's static energies this ending would take up more Si even at the film's Si-poor limit, so a lone fragment here binds to a face that would probably be partly covered. The film is taken to be this form of the crystal, though it may grow in another, or be amorphous.", "method": "Plane-wave PAW DFT in our DFT code. rev-vdW-DF2 made the structures and vibrations, from starts that learned potentials proposed, and r²SCAN+rVV10, optB88-vdW and RPBE are single points on those structures. optB88-vdW is close kin to rev-vdW-DF2, so their agreement shows little, and RPBE has no dispersion, so it binds large fragments too weakly. A star marks what is adsorbed. Each fragment is alone in its cell on a clean face, where a film that grows is crowded and rough. Energies are electronic, with no zero-point energy unless they say so. The slab is Ti24Si48, with its lowest 36 atoms held, in a cell of 1.11 nm² by 25 Å, with a dipole correction. Its k-mesh is 2×2 shifted for structures and 3×3 shifted for energies, which are extrapolated from a Gaussian smearing of 0.2 eV. Each energy had a search for lower electronic states. rev-vdW-DF2's also tested for a magnet, and the other methods have spin only where it found one. Wavenumbers are with the slab held still, so by the reduced mass the stretch of a bond to one of its atoms is too low, by up to about half where that atom is much the lighter. Reactants and products are each at their lowest found, and apart, from runs that aren't among those timed here. For a metal complex that any cycle doses, a whole silane, H2, O2, O3 and N2O, that is only among the forms in which it lands from the gas. Free molecules and solids were relaxed in rev-vdW-DF2 too, in cells and meshes of their own, and each method has one cutoff for them and the slab. Atoms count as bonded within 1.22 times the sum of their covalent radii plus 0.1 Å, and hollows of different stacking aren't told apart.", "search": "The learned potential PET-MAD began 18 scans and 40 guesses with the bonds half made, and refined the lowest. Another learned potential climbed from 32 copies of the lowest tops. DFT tried 4 of the lowest paths, and a lower one may exist. Moves between sites and conformers are taken to be faster than the step. One calculator jumped between all these structures, which is the likely cause of any warning on its trajectory's energy.", "known_errors": ["Against 15 barriers of small molecules on Ru, Rh, Ir and NiAl, derived from measurements (three are those of functionals that match molecular beams, one of them RPBE), the mean absolute error was 0.41 eV (46% of the mean size) in rev-vdW-DF2, 0.50 (55%) in r²SCAN+rVV10, 0.35 (39%) in optB88-vdW and 0.16 (18%) in RPBE. On average rev-vdW-DF2 put the 7 from the gas 0.56 eV (77%) too low, the 5 splittings on the surface 0.29 eV (31%) too low and the 3 recombinations 0.28 eV (22%) too high. In rev-vdW-DF2, 29 differences between them of over 0.2 eV (0.87 on average) were 58% off, and 86% had the right sign. So rev-vdW-DF2 missed our pass mark (0.2 eV and 25%, with differences under 50% off and 85% right in sign). RPBE met it. Trends between faces are barely tested. No measured case had a halogen, a precursor or a large ligand, or was on Mo or a silicide.", "A random 162 steps were searched again on PET-MAD alone, about three times as hard and from another seed. In rev-vdW-DF2 its top was over 0.1 eV lower (about 14% of a typical barrier) in 24, and that much higher in 11. Only 10 of the lower ones were converged saddles that lead to the products, and those were at most 0.5 eV lower.", "As a test of the program alone, VASP made r²SCAN+rVV10 single points on the same structures for 1099 steps of smaller fragments without spin. Its barriers differed from our DFT code's by a mean 0.004 eV (0.6% of their mean size), and by at most 0.03."], "outcome": "The top is a saddle that was converged on DFT's forces, with a negative curvature along its mode. DFT relaxations from its two sides gave the structures before and after it. Those could stop at 0.05 eV/Å, so either may be a shelf and no true minimum.", "top_above_the_reactants_eV": {"rev-vdW-DF2": 0.13, "r²SCAN+rVV10": 0.19, "optB88-vdW": 0.14, "RPBE": 0.34, "range": "0.21 eV, 105% of their mean size (0.06 eV without RPBE)"}, "top_above_the_free_molecule_eV": {"rev-vdW-DF2": -0.47, "r²SCAN+rVV10": -0.52, "optB88-vdW": -0.55, "RPBE": 0.31, "range": "0.86 eV, 186% of their mean size (0.08 eV without RPBE)", "signs": "differ, but only by RPBE's"}, "reaction_energy_eV": {"rev-vdW-DF2": -1.91, "r²SCAN+rVV10": -1.94, "optB88-vdW": -1.86, "RPBE": -1.58, "range": "0.36 eV, 20% of their mean size (0.08 eV without RPBE)", "signs": "agree"}, "rates": {"about": "By transition-state theory, at kT/h over the highest in free energy of the top and the two sides, with no tunnelling, diffusion or count of equivalent paths. Where two fragments meet, a constant is per site, and is to be multiplied by both coverages. The adsorbate's atoms vibrate harmonically on a rigid slab, with imaginary modes and those under 50 cm⁻¹ raised to that, which understates the entropy of what is loosely bound.", "°C": [200, 300, 400], "forward": {"rev-vdW-DF2_zero_point_change_to_the_top_eV": -0.03, "rev-vdW-DF2_prefactor_over_the_top_at_300_°C_per_s": "2.0e+12", "log10_rate_constant_per_s": {"rev-vdW-DF2": [11.2, 11.4, 11.6], "r²SCAN+rVV10": [10.5, 10.9, 11.1], "optB88-vdW": [11.1, 11.3, 11.5], "RPBE": [9.0, 9.6, 10.0], "range": [2.2, 1.8, 1.6], "range_without_RPBE": [0.7, 0.5, 0.5]}}, "backward": {"rev-vdW-DF2_zero_point_change_to_the_top_eV": 0.02, "rev-vdW-DF2_prefactor_over_the_top_at_300_°C_per_s": "1.2e+13", "log10_rate_constant_per_s": {"rev-vdW-DF2": [-8.9, -5.1, -2.4], "r²SCAN+rVV10": [-9.8, -5.8, -3.0], "optB88-vdW": [-8.5, -4.7, -2.1], "RPBE": [-7.6, -4.0, -1.5], "range": [2.2, 1.8, 1.5], "range_without_RPBE": [1.3, 1.1, 0.9]}}, "from_the_gas": {"about": "Of an ideal gas that is trapped at every collision, and then either leaves or takes this step, on 15 sites a nm².", "collisions_per_site_and_s_at_10_Pa": [7400.0, 6700.0, 6200.0], "log10_chance_per_collision": {"rev-vdW-DF2": [0.0, -0.2, -0.4], "r²SCAN+rVV10": [0.0, -0.1, -0.2], "optB88-vdW": [0.0, -0.1, -0.2], "RPBE": [-7.4, -6.7, -6.1], "range": [7.4, 6.6, 5.9], "range_without_RPBE": [0.0, 0.1, 0.2]}}}, "in_rev-vdW-DF2": {"apart": {"SiClF3*": "F to 1 Ti", "Cl*": "Cl to 1 Ti", "SiF3*": "F to 1 Ti (×2); Si to 3 Si and 2 Ti"}, "along_the_path": {"before": {"eV_against_the_top_on_the_structures_mesh": -0.09, "parting_Si2–Cl5_Å": 2.04, "bonded": "F to 1 Ti; Cl to 1 Ti"}, "top": {"eV_against_the_top_on_the_structures_mesh": 0.0, "parting_Si2–Cl5_Å": 2.1, "bonded": "F to 1 Ti; Cl to 1 Ti"}, "after": {"eV_against_the_top_on_the_structures_mesh": -1.6, "parting_Si2–Cl5_Å": 4.44, "bonded": "Si to 1 Si and 1 Ti; F to 1 Ti; Cl to 1 Ti"}}, "at_the_top": {"bonds_to_the_slab_Å": {"F4–Ti(s)": [2.23], "Cl5–Ti(s)": [2.71]}, "own_bonds_Å": {"F1–Si2": 1.59, "Si2–F3": 1.58, "Si2–F4": 1.64, "Si2–Cl5": 2.1}, "bader_charge_e": -0.24, "bader_charges_e": {"F1": -0.83, "Si2": 3.08, "F3": -0.86, "F4": -0.88, "Cl5": -0.75}, "work_function_eV": {"clean": 4.38, "with_it": 4.52}, "d_band_centre_of_the_bonded_atoms_when_clean_eV": 0.95, "largest_move_of_a_slab_atom_Å": 0.09, "wavenumbers_cm-1": "88i 42 49 52 93 122 162 183 227 301 364 462 709 862 928", "structure_Å": "F1 0.00 0.00 4.30; Si2 -0.51 0.39 2.85; F3 -1.34 1.71 3.11; F4 0.95 0.57 2.14; Cl5 -1.60 -1.36 2.45; Ti(s) 1.51 0.80 -0.02; Ti(s) -2.11 -2.39 -0.01"}}, "notes": ["SiClF3* is taken as it lands from the gas, with no full bond from its Si to the slab. A form with one may be much lower, and may be the one in which it lands on another face."], "run_times": ["a search for a fragment's poses with the learned potential PET-MAD (77 atoms): 301 s on 16 vCPUs (AMD EPYC).", "a search for a step's saddles with the learned potential PET-MAD, 2 runs (77 atoms): 642 to 1,511 s each on 16 vCPUs (AMD EPYC).", "rev-vdW-DF2 search for a saddle and its ends in our DFT code, with the learned potential PET-MAD choosing the steps, 3 runs (77 atoms): 564 to 3,945 s each on 16 vCPUs (AMD EPYC, Intel Xeon).", "rev-vdW-DF2 relaxation of a slab in our DFT code (72 atoms): 31 s on 16 vCPUs (AMD EPYC).", "rev-vdW-DF2 single point on a slab in our DFT code, with a search for lower electronic states, 3 runs (72 to 77 atoms): 14 to 599 s each on 16 vCPUs (AMD EPYC, Intel Xeon).", "r²SCAN+rVV10 single point on a slab in our DFT code, with a search for lower electronic states, 2 runs (72 to 77 atoms): 104 to 390 s each on 16 vCPUs (AMD EPYC, Intel Xeon).", "optB88-vdW single point on a slab in our DFT code, with a search for lower electronic states, 2 runs (72 to 77 atoms): 31 to 99 s each on 16 vCPUs (AMD EPYC, Intel Xeon).", "RPBE single point on a slab in our DFT code, with a search for lower electronic states, 2 runs (72 to 77 atoms): 40 to 54 s each on 16 vCPUs (Intel Xeon).", "searches for saddles and their ends with a learned potential, and not DFT (77 atoms): 8 s on one shared H100.", "rev-vdW-DF2 force constants of an adsorbate by finite differences in our DFT code (77 atoms): 1,071 s on 16 vCPUs (Intel Xeon)."]}